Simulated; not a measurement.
{"formula": "Rb3Sc3USe8", "space_group": "R-3m", "property": "magnetic ground state among collinear orders", "method": {"name": "r²SCAN+rVV10", "program": "dft", "known_error": "On compounds of Ce, Yb and the actinides in our tests, it told rightly whether a magnet has a net moment or is an antiferromagnet in 29 of 41, and gave moments to 30 of 43 that have no magnetic order. Its competing phases and elements may have used any of our builds. Put on one zero, their energies agreed within 0.13 meV per atom in nine of ten, but about one magnetic run in fifty ended in another state."}, "notes": ["The moments are spins alone, and a site's is that within a sphere whose radius is about 0.4 of its atom's shortest bond.", "A label such as Se2 counts that element's sites, in the structure's order.", "The values with spin–orbit coupling rest on a further run, with no atom moved and the spins started along c. All the others leave it out. A small change in an actinide's spin doesn't show that the coupling matters little.", "A partly filled 5f shell has several states in r²SCAN, and a calculation can end in one that is up to 0.1 eV per atom above the lowest, with another gap and another ranking of the magnetic orders.", "The moments on uranium are the spins alone, without the orbital moment, which opposes the spin and is usually as large or larger. The real moments on uranium, and their order, may be quite different, or they may vanish.", "r²SCAN puts the filled 5f levels of uranium too high and the empty ones too low, so the real gap may be much wider than r²SCAN's."], "caution": "Some of these results are doubtful; see the notes after them.", "values": {"magnetic_order": "ferromagnetic", "kind_of_order_is_decided_in_this_method": false, "net_moment_μB_per_formula_unit": 2.0, "magnetisation_T": 0.053, "site_moments_μB": {"U": 1.95, "Se2": -0.03}, "with_spin_orbit": {"sizes_of_spin_moments_μB": {"U": 1.81}, "net_spin_moment_μB_per_formula_unit": 1.89}, "without_it_on_the_same_k_points": {"sizes_of_spin_moments_μB": {"U": 1.95}, "net_spin_moment_μB_per_formula_unit": 2.0}, "list_of_orders_from_another_structure_or_filling": [{"order": "spins opposed in 2/3 of the U–U pairs at 7.98 Å and 1/3 at 9.21 Å", "energy_meV_per_magnetic_atom": -26}, {"order": "spins opposed in 2/3 of the U–U pairs at 7.98 Å and 2/3 at 9.21 Å", "energy_meV_per_magnetic_atom": -26}, {"order": "spins opposed in none of the U–U pairs at 7.98 Å and all at 9.21 Å", "energy_meV_per_magnetic_atom": -0.1}, {"order": "parallel spins", "energy_meV_per_magnetic_atom": 0}]}, "structure": {"cell": {"a": 7.994, "c": 23.872}, "sites": [["Rb", "9d", 0.5, 0, 0.5], ["Sc", "9e", 0.5, 0, 0], ["U", "3a", 0, 0, 0], ["Se", "6c", 0, 0, 0.2713], ["Se", "18h", 0.1604, 0.8396, 0.603]], "relaxed_in": "r²SCAN+rVV10", "starting_structure": "a calculated one from the Alexandria database"}, "ground_state": {"method": "r²SCAN+rVV10", "program": "dft", "energy_above_hull_meV_per_atom": 4}, "notes_on_the_results": {"notes": ["By their coarse meshes of k-points, the list's energies can be several meV off.", "The magnetic order is undecided, since an order that lay near or below parallel spins in rougher runs has no final run on this structure. The values are for the lowest that has one.", "This is the lowest state found from seven collinear starts. The list's distances and energies, per U, are from rougher runs with fewer k-points, on the structure to which parallel spins first relaxed. With the two compared states relaxed and with the full k-points, the best other state lies 2.1 meV per U higher. The gap depends on the magnetic order: on the k-points of the final runs in r²SCAN+rVV10, an order with opposed spins at +2.1 meV per U has a gap about 0.3 eV wider than the given order's. The list leaves out the state without moments, which lies at +1041. In the list, the states at −0.1 and 0 are metals.", "Parallel spins gain 59 meV per U on leaving the crystal's symmetry, under which the electrons share a degenerate level's orbitals equally. That comes from filling some of those orbitals rather than others, together with the distortion, and mostly from the filling if the atoms hardly move.", "Spin–orbit coupling, which the search of orders leaves out, splits an f shell's levels by itself, so the real crystal may gain nothing by distorting.", "A distortion to a lower symmetry strains the crystal by up to 0.2% and shifts atoms by up to 0.01 Å, which is averaged out in the structure that is given.", "Another order, which lay 26 meV per U below parallel spins in the rougher runs, has no final run on this state's structure. So their lead may be smaller.", "The list is from before parallel spins gained 59 meV per U, so its differences hold much of that gain, and aren't couplings of the spins."]}}